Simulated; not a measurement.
{"formula": "BaPt2Ga5", "space_group": "Immm", "property": "plasma frequency and Fermi velocity", "method": {"name": "r²SCAN", "program": "The DFT code and BoltzTraP2 26.3.1", "known_error": "In our tests on 28 metals, its plasma frequencies missed the measured ones by 13% in the median and were mostly too high, most of all in the magnets Fe and FeSn, at 1.7 and 2.6 times the measured."}, "notes": ["BoltzTraP2 interpolated the bands from 560 irreducible k-points. The sums over the Fermi surface are at 300 K, without spin–orbit coupling. The plasma frequency is Drude's, unscreened. All electrons are taken to have one mean free path λ, which isn't calculated. Correlations that make electrons heavier are left out."], "values": {"plasma_frequency_eV": 4.86, "rms_fermi_velocity_1e5_m_per_s": 8.07, "resistivity_times_mean_free_path_1e-16_ohm_m2": 18.0, "lowest_plasma_frequency_eV": 3.98, "highest_plasma_frequency_eV": 5.65, "resistivity_times_mean_free_path_along_best_axis_1e-16_ohm_m2": 13.5, "resistivity_times_mean_free_path_along_worst_axis_1e-16_ohm_m2": 25.5}, "structure": {"cell": {"a": 4.239, "b": 7.229, "c": 10.403}, "sites": [["Ba", "2a", 0, 0, 0], ["Pt", "4j", 0.5, 0, 0.2706], ["Ga", "2d", 0.5, 0, 0.5], ["Ga", "8l", 0, 0.1921, 0.344]], "relaxed_in": "r²SCAN", "starting_structure": "a calculated one from the Alexandria database"}, "ground_state": {"method": "r²SCAN", "program": "dft", "energy_above_hull_meV_per_atom": 3, "magnetic_order": "none"}, "notes_on_the_results": {"notes": ["The plasma frequency is 5.65 eV along a, 4.79 along c and 3.98 along b, with a root mean square of 4.86. On their own k-mesh, these sums have 0.28 states per eV and atom at the Fermi level.", "The resistivity times λ is 13.5 × 10⁻¹⁶ Ω m² along a, 18.8 along c and 25.5 along b, with a harmonic mean of 18.0."]}, "run_times": {"this_property": ["r²SCAN single point with band energies (8 atoms, 288 k-points, bands at 98 k-points): 21 s on 4 vCPUs (AMD EPYC).", "r²SCAN single point with band energies, 4 runs (8 atoms, 288 k-points): from 13 s (bands at 244 k-points) to 19 s (bands at 320 k-points) on 16 vCPUs (AMD EPYC), summing to 59 s.", "BoltzTraP2, band interpolation and Boltzmann transport, 3 runs (8 atoms, 4 bands): from 9 s (98 irreducible k-points) to 9 s (560 irreducible k-points) on 4 vCPUs (Intel Xeon), summing to 27 s.", "Together these used 19 vCPU-minutes."]}}